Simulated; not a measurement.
{"formula": "RuSb2", "space_group": "Pnnm", "property": "relaxed structure and ground state", "method": {"name": "revPBE+D3", "program": "dft", "in_general": "The crystal is relaxed with density functional theory in a plane-wave PAW code, using revPBE+D3, with spin. That is revPBE, a GGA functional, with the D3(BJ) correction for dispersion forces. DFT starts from a learned potential's guess (PET-MAD or PET-OMat) where that lies near the starting structure, and from the starting structure too where the guess goes far. A few collinear magnetic orders are tried wherever a moment survives, and the relaxation keeps the starting symmetry unless such an order lowers it. All this is at 0 K, for perfectly ordered crystals, without zero-point energy, spin–orbit coupling or a Hubbard U."}, "structure": {"cell": {"a": 5.941, "b": 6.647, "c": 3.148}, "sites": [["Ru", "2a", 0, 0, 0], ["Sb", "4g", 0.18, 0.3576, 0]], "relaxed_in": "revPBE+D3", "starting_structure": "a measured one from the Crystallography Open Database", "before_relaxation": {"space_group": "Pnnm", "cell": {"a": 5.951, "b": 6.674, "c": 3.179}, "sites": [["Ru", "2a", 0, 0, 0], ["Sb", "4g", 0.1812, 0.359, 0]]}}, "values": {"volume_Å3_per_atom": 20.72, "density_g_per_cm3": 9.21, "formation_energy_eV_per_atom": -0.302, "band_gap_eV": 0.0, "magnetic_order": "none"}, "measured": ["Measured at an unlisted temperature: a = 5.951 Å, b = 6.674 Å and c = 3.179 Å (Acta Chemica Scandinavica A 31, 253, 1977; COD 9009915). The relaxed volume is 1.5% smaller. In the measured cell, the relaxed fractional coordinates put every atom within 0.02 Å of its measured place."], "notes_on_the_results": {"notes": ["Relaxed RuSb₂: space group Pnnm, 6 atoms in the primitive cell, 20.72 Å³ per atom, 9.21 g/cm³", "Neighbours: Ru has 6 Sb (2 at 2.61 and 4 at 2.64 Å) and 2 Ru at 3.15 Å. Sb has 3 Ru (1 at 2.61 and 2 at 2.64 Å) and 3 Sb (1 at 2.86 and 2 at 3.15 Å).", "Formation energy: −0.302 eV per atom, from hcp Ru (space group P6_3/mmc) and rhombohedral Sb (space group R-3m).", "Magnetism: no moments. No lower state came from starting with parallel spins.", "Band gap (revPBE+D3): none, or under 0.05 eV, as the valence and conduction bands touch or nearly do. They are at most 0.03 eV apart, and the search goes no further. The density of states at the Fermi level, averaged over about 0.1 eV, is 0.02 per eV per atom."]}, "run_times": {"this_calculation": ["revPBE+D3 single point, 6 runs (6 atoms): from 4 s (384 k-points) to 25 s (270 k-points, spin-polarised, light settings) on 4 vCPUs, summing to 54 s.", "revPBE+D3 relaxation (6 atoms, 160 k-points, 9 steps): 28 s on 4 vCPUs (AMD EPYC).", "revPBE+D3 single point with band energies, 3 runs (6 atoms, 200 k-points): from 3 s (bands at 18 k-points) to 17 s (bands at 200 k-points) on 4 vCPUs, summing to 23 s.", "revPBE+D3 single point with band energies (6 atoms, 200 k-points, bands at 970 k-points): 9 s on 16 vCPUs (AMD EPYC).", "s-dftd3, D3 dispersion energies at several volumes (6 atoms): 1 s on 4 vCPUs (Intel Xeon).", "Together these used 9.5 vCPU-minutes."]}}